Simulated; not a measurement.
{"material": "β-AlGaO₃/β-Al₁.₂₅In₀.₅Ga₀.₂₅O₃ on β-Ga₂O₃(001)", "family": "junctions of β-Ga₂O₃'s alloys", "design": {"substrate": "beta-Ga2O3", "face": "001", "first": "beta-AlGaO3", "second": "beta-Al1.25In0.5Ga0.25O3"}, "junction": "β-AlGaO₃/β-Al₁.₂₅In₀.₅Ga₀.₂₅O₃ on β-Ga₂O₃(001)", "structure": "β-gallia", "substrate": "β-Ga₂O₃", "face": "(001)", "method": {"program": "dft", "version": "0.2.0 for most permittivities and relaxations of superlattices", "settings": "PAW at 520 eV. Each layer is relaxed in r²SCAN as a strained bulk crystal. Its band edges are those of a dielectric-dependent hybrid, which is PBE0 with its share of exact exchange set once to the inverse of the layer's electronic permittivity in r²SCAN. r²SCAN adds the shifts from a finer k-mesh and from spin–orbit coupling. The potentials at the atoms of an r²SCAN superlattice line up the two layers, whose middles are held while the interfaces relax, and the barriers are the mean of its two interfaces'."}, "check_against_measurements": {"summary": "The barrier for electrons was compared with 10 measured junctions of β-(Al,Ga)₂O₃ on β-Ga₂O₃ (Bhuiyan et al., 2020, 2021 and 2023; Wakabayashi et al., 2018), each a valence offset from photoemission plus measured gaps, with up to 52% Al, which was rounded to eighths. Its mean error was 0.07 eV in a value and 0.12 eV in a change between two junctions, but nine of the ten come from one laboratory and are uncertain by 0.15 to 0.2 eV, and four are on (100), which isn't offered here since its calculated value depends by up to 0.2 eV on where the alloy's cell is cut. The barrier for holes, on which the type of alignment rests, failed its check, and the face's effect, alloys with In or more Al, other substrates and the gaps are unchecked.", "properties": {"barrier for electrons": {"bar": "met", "least_change_taken_as_resolved": "0.2 eV"}}, "failed": {"barrier for holes": "an error in a change of 0.133 eV, against a bar of 0.06 and 0.125 for predicting no change"}}, "warnings": "An alloy is one small ordered cell, the interfaces are undoped, and the atoms don't vibrate. Whether a layer could be grown, or would relax its strain, separate or take another structure, is untested.", "definitions": "The barrier for electrons is the second layer's conduction edge less the first's, and that for holes is the first's valence edge less the second's. Of the four methods, the last is the result, and the only one that the check against measurements speaks of. The substrate only sets the lattice in the plane. Strain is positive under tension, against a lattice that in an alloy is interpolated linearly between calculated ones.", "barriers_from_the_first_layer_into_the_second_eV": {"r²SCAN": {"electrons": -0.388, "holes": -0.032}, "HSE06": {"electrons": -0.44, "holes": -0.029}, "dielectric-dependent hybrid": {"electrons": -0.445, "holes": -0.004}, "that hybrid with spin–orbit coupling": {"electrons": -0.444, "holes": -0.003}}, "calculated_alignment": "between straddling and staggered, as one barrier is under 0.1 eV", "layers": [{"material": "β-AlGaO₃", "is_an_ordered_model_of_an_alloy": true, "strains_along_the_cell_vectors_in_the_plane_percent": [1.85, 2.19], "principal_strains_in_the_plane_percent": [1.85, 2.19], "strain_along_the_growth_percent": -1.2, "mean_bonds_A": {"Al–O": 1.953, "Ga–O in tetrahedra": 1.854}, "electronic_permittivity_r2scan": 3.37, "share_of_exact_exchange": 0.297, "orbitals_of_the_edges_r2scan": {"valence": {"O 2p": 0.987, "Ga 3d": 0.01}, "conduction": {"O 2s": 0.306, "O 2p": 0.055, "Al 3s": 0.208, "Ga 4s": 0.427}}, "gap_eV": {"r²SCAN": 3.703, "HSE06": 4.825, "dielectric-dependent hybrid": 6.044, "that hybrid with spin–orbit coupling": 6.044}, "structure_before_relaxing_A": {"symbols": ["O", "O", "O", "O", "O", "O", "O", "O", "O", "O", "O", "O", "Al", "Al", "Al", "Al", "Ga", "Ga", "Ga", "Ga"], "cell": [[12.254, 0.0, 0.0], [0.0, 3.039, 0.0], [-1.359069, 0.0, 5.479847]], "positions": [[1.872412, 0.0, 0.602783], [7.999412, 1.5195, 0.602783], [5.728703, 0.0, 1.408321], [11.855703, 1.5195, 1.408321], [9.540145, 0.0, 2.394693], [3.413145, 1.5195, 2.394693], [1.354786, 0.0, 3.085154], [7.481786, 1.5195, 3.085154], [5.166228, 0.0, 4.071526], [-0.960772, 1.5195, 4.071526], [9.022519, 0.0, 4.877064], [2.895519, 1.5195, 4.877064], [7.660892, 0.0, 1.720672], [1.533892, 1.5195, 1.720672], [3.234039, 0.0, 3.759175], [9.361039, 1.5195, 3.759175], [10.872531, 0.0, 1.123369], [4.745531, 1.5195, 1.123369], [0.0224, 0.0, 4.356478], [6.1494, 1.5195, 4.356478]]}, "structure_after_relaxing_A": {"symbols": ["O", "O", "O", "O", "O", "O", "O", "O", "O", "O", "O", "O", "Al", "Al", "Al", "Al", "Ga", "Ga", "Ga", "Ga"], "cell": [[12.254, 0.0, 0.0], [0.0, 3.039, 0.0], [-1.439284, 0.0, 5.479322]], "positions": [[1.796307, -0.0, 0.633096], [7.923307, 1.5195, 0.633096], [5.776248, -0.0, 1.439448], [11.903248, 1.5195, 1.439448], [9.463234, 0.0, 2.381078], [3.336234, 1.5195, 2.381078], [1.351483, -0.0, 3.098244], [7.478483, 1.5195, 3.098244], [5.038468, -0.0, 4.039874], [-1.088532, 1.5195, 4.039874], [9.01841, 0.0, 4.846226], [2.89141, 1.5195, 4.846226], [7.634538, -0.0, 1.730602], [1.507538, 1.5195, 1.730602], [3.180178, 0.0, 3.74872], [9.307178, 1.5195, 3.74872], [10.885902, -0.0, 1.147825], [4.758902, 1.5195, 1.147825], [-0.071186, 0.0, 4.331497], [6.055814, 1.5195, 4.331497]]}}, {"material": "β-Al₁.₂₅In₀.₅Ga₀.₂₅O₃", "is_an_ordered_model_of_an_alloy": true, "strains_along_the_cell_vectors_in_the_plane_percent": [-0.69, -0.43], "principal_strains_in_the_plane_percent": [-0.69, -0.43], "strain_along_the_growth_percent": 0.92, "mean_bonds_A": {"In–O": 2.135, "Al–O": 1.969, "Al–O in tetrahedra": 1.781, "Ga–O in tetrahedra": 1.822}, "electronic_permittivity_r2scan": 3.32, "share_of_exact_exchange": 0.301, "orbitals_of_the_edges_r2scan": {"valence": {"O 2p": 0.969, "Al 3p": 0.018}, "conduction": {"O 2s": 0.272, "O 2p": 0.116, "In 5s": 0.272, "In 5p": 0.021, "Al 3s": 0.169, "Al 3p": 0.009, "Ga 4s": 0.139}}, "gap_eV": {"r²SCAN": 3.283, "HSE06": 4.355, "dielectric-dependent hybrid": 5.596, "that hybrid with spin–orbit coupling": 5.597}, "structure_before_relaxing_A": {"symbols": ["O", "O", "O", "O", "O", "O", "O", "O", "O", "O", "O", "O", "In", "Al", "In", "Al", "Al", "Al", "Al", "Ga"], "cell": [[12.254, 0.0, 0.0], [0.0, 3.039, 0.0], [-1.306911, 0.0, 5.666721]], "positions": [[1.87815, 0.0, 0.623339], [8.00515, 1.5195, 0.623339], [5.742108, 0.0, 1.456347], [11.869108, 1.5195, 1.456347], [9.562938, 0.0, 2.476357], [3.435938, 1.5195, 2.476357], [1.384151, 0.0, 3.190364], [7.511151, 1.5195, 3.190364], [5.204981, 0.0, 4.210374], [-0.922019, 1.5195, 4.210374], [9.068939, 0.0, 5.043382], [2.941939, 1.5195, 5.043382], [7.67727, 0.0, 1.77935], [1.55027, 1.5195, 1.77935], [3.269819, 0.0, 3.887371], [9.396819, 1.5195, 3.887371], [10.883223, 0.0, 1.161678], [4.756223, 1.5195, 1.161678], [0.063865, 0.0, 4.505043], [6.190865, 1.5195, 4.505043]]}, "structure_after_relaxing_A": {"symbols": ["O", "O", "O", "O", "O", "O", "O", "O", "O", "O", "O", "O", "In", "Al", "In", "Al", "Al", "Al", "Al", "Ga"], "cell": [[12.254, 0.0, 0.0], [0.0, 3.039, 0.0], [-1.25733, 0.0, 5.699802]], "positions": [[1.678451, -0.0, 0.550338], [8.138955, 1.5195, 0.585813], [5.563626, 0.0, 1.431339], [11.833098, 1.5195, 1.427798], [9.790646, -0.0, 2.593938], [3.294132, 1.5195, 2.249157], [1.210639, -0.0, 3.105833], [7.735974, 1.5195, 3.429571], [5.360716, 0.0, 4.21446], [-0.826198, 1.5195, 4.266295], [9.326272, -0.0, 5.14044], [2.916772, 1.5195, 5.178685], [7.698885, -0.0, 1.913306], [1.407946, 1.5195, 1.674383], [3.253232, 0.0, 3.8092], [9.605943, 1.5195, 4.008226], [10.952068, -0.0, 1.193914], [4.674655, 1.5195, 1.132131], [0.041026, -0.0, 4.501493], [6.309859, 1.5195, 4.591696]]}}], "superlattice": {"thicknesses_A": {"β-Al₁.₂₅In₀.₅Ga₀.₂₅O₃": 14.2, "β-AlGaO₃": 13.7}, "atoms_held": [1, 4, 7, 10, 13, 16, 19, 21, 23, 25, 26, 28, 31, 34, 37, 39, 41, 44, 46, 48, 51, 53, 54, 56, 58, 60, 63, 66, 69, 72, 75, 78, 80, 82, 85, 88, 91, 93, 95, 98], "structure_before_relaxing_A": {"symbols": ["O", "O", "O", "O", "O", "O", "O", "O", "O", "O", "O", "O", "O", "O", "O", "O", "O", "O", "O", "O", "O", "O", "O", "O", "O", "O", "O", "O", "O", "O", "In", "In", "In", "Al", "Al", "Al", "In", "In", "Al", "Al", "Al", "Al", "Al", "Al", "Al", "Al", "Al", "Al", "Ga", "Ga", "O", "O", "O", "O", "O", "O", "O", "O", "O", "O", "O", "O", "O", "O", "O", "O", "O", "O", "O", "O", "O", "O", "O", "O", "O", "O", "O", "O", "O", "O", "Al", "Al", "Al", "Al", "Al", "Al", "Al", "Al", "Al", "Al", "Ga", "Ga", "Ga", "Ga", "Ga", "Ga", "Ga", "Ga", "Ga", "Ga"], "cell": [[12.254, 0.0, 0.0], [0.0, 3.039, 0.0], [5.512465, 0.0, 27.94781]], "positions": [[1.678451, 0.0, 0.550338], [12.675121, 0.0, 6.25014], [11.417791, 0.0, 11.949942], [8.138955, 1.5195, 0.585813], [6.881625, 1.5195, 6.285615], [5.624295, 1.5195, 11.985417], [5.563626, 0.0, 1.431339], [4.306296, 0.0, 7.131141], [3.048966, 0.0, 12.830943], [11.833098, 1.5195, 1.427798], [10.575768, 1.5195, 7.1276], [9.318438, 1.5195, 12.827402], [9.790646, 0.0, 2.593938], [8.533316, 0.0, 8.29374], [7.275986, 0.0, 13.993542], [3.294132, 1.5195, 2.249157], [2.036802, 1.5195, 7.948959], [13.033472, 1.5195, 13.648761], [1.210639, 0.0, 3.105833], [12.207309, 0.0, 8.805635], [7.735974, 1.5195, 3.429571], [6.478644, 1.5195, 9.129373], [5.360716, 0.0, 4.21446], [4.103386, 0.0, 9.914262], [11.427802, 1.5195, 4.266295], [10.170472, 1.5195, 9.966097], [9.326272, 0.0, 5.14044], [8.068942, 0.0, 10.840242], [2.916772, 1.5195, 5.178685], [13.913442, 1.5195, 10.878487], [7.698885, 0.0, 1.913306], [6.441555, 0.0, 7.613108], [5.184225, 0.0, 13.31291], [1.407946, 1.5195, 1.674383], [12.404616, 1.5195, 7.374185], [11.147286, 1.5195, 13.073987], [3.253232, 0.0, 3.8092], [1.995902, 0.0, 9.509002], [9.605943, 1.5195, 4.008226], [8.348613, 1.5195, 9.708028], [10.952068, 0.0, 1.193914], [9.694738, 0.0, 6.893716], [8.437408, 0.0, 12.593518], [4.674655, 1.5195, 1.132131], [3.417325, 1.5195, 6.831933], [14.413995, 1.5195, 12.531735], [12.295026, 0.0, 4.501493], [11.037696, 0.0, 10.201295], [6.309859, 1.5195, 4.591696], [5.052529, 1.5195, 10.291498], [10.18734, 0.0, 17.622262], [8.748056, 0.0, 23.101584], [4.06034, 1.5195, 17.622262], [14.875056, 1.5195, 23.101584], [14.167281, 0.0, 18.428614], [12.727997, 0.0, 23.907936], [8.040281, 1.5195, 18.428614], [6.600997, 1.5195, 23.907936], [5.600267, 0.0, 19.370244], [16.414983, 0.0, 24.849566], [11.727267, 1.5195, 19.370244], [10.287983, 1.5195, 24.849566], [11.1818, 0.0, 14.608088], [9.742516, 0.0, 20.08741], [8.303232, 0.0, 25.566732], [5.0548, 1.5195, 14.608088], [15.869516, 1.5195, 20.08741], [14.430232, 1.5195, 25.566732], [14.868785, 0.0, 15.549718], [13.429501, 0.0, 21.02904], [11.990217, 0.0, 26.508362], [8.741785, 1.5195, 15.549718], [7.302501, 1.5195, 21.02904], [5.863217, 1.5195, 26.508362], [6.594727, 0.0, 16.35607], [5.155443, 0.0, 21.835392], [15.970159, 0.0, 27.314714], [12.721727, 1.5195, 16.35607], [11.282443, 1.5195, 21.835392], [9.843159, 1.5195, 27.314714], [3.771571, 0.0, 18.719768], [14.586287, 0.0, 24.19909], [9.898571, 1.5195, 18.719768], [8.459287, 1.5195, 24.19909], [13.010495, 0.0, 15.258564], [11.571211, 0.0, 20.737886], [10.131927, 0.0, 26.217208], [6.883495, 1.5195, 15.258564], [5.444211, 1.5195, 20.737886], [16.258927, 1.5195, 26.217208], [7.022935, 0.0, 18.136991], [5.583651, 0.0, 23.616313], [13.149935, 1.5195, 18.136991], [11.710651, 1.5195, 23.616313], [9.759131, 0.0, 15.841341], [8.319847, 0.0, 21.320663], [6.880563, 0.0, 26.799985], [3.632131, 1.5195, 15.841341], [14.446847, 1.5195, 21.320663], [13.007563, 1.5195, 26.799985]]}, "structure_after_relaxing_A": {"symbols": ["O", "O", "O", "O", "O", "O", "O", "O", "O", "O", "O", "O", "O", "O", "O", "O", "O", "O", "O", "O", "O", "O", "O", "O", "O", "O", "O", "O", "O", "O", "In", "In", "In", "Al", "Al", "Al", "In", "In", "Al", "Al", "Al", "Al", "Al", "Al", "Al", "Al", "Al", "Al", "Ga", "Ga", "O", "O", "O", "O", "O", "O", "O", "O", "O", "O", "O", "O", "O", "O", "O", "O", "O", "O", "O", "O", "O", "O", "O", "O", "O", "O", "O", "O", "O", "O", "Al", "Al", "Al", "Al", "Al", "Al", "Al", "Al", "Al", "Al", "Ga", "Ga", "Ga", "Ga", "Ga", "Ga", "Ga", "Ga", "Ga", "Ga"], "cell": [[12.254, 0.0, 0.0], [0.0, 3.039, 0.0], [5.512465, 0.0, 27.94781]], "positions": [[1.724165, 0.0, 0.651856], [12.675121, 0.0, 6.25014], [11.461673, 0.0, 11.959809], [8.061372, 1.5195, 0.495781], [6.881625, 1.5195, 6.285615], [5.619867, 1.5195, 11.963621], [5.526763, 0.0, 1.437807], [4.306296, 0.0, 7.131141], [2.995283, 0.0, 12.763597], [11.841799, 1.5195, 1.425127], [10.575768, 1.5195, 7.1276], [9.357985, 1.5195, 12.864609], [9.772546, 0.0, 2.577459], [8.533316, 0.0, 8.29374], [7.201722, 0.0, 13.912139], [3.304841, 1.5195, 2.252594], [2.036802, 1.5195, 7.948959], [13.062354, 1.5195, 13.786362], [1.21871, 0.0, 3.129745], [12.207309, 0.0, 8.805635], [7.721279, 1.5195, 3.396922], [6.478644, 1.5195, 9.129373], [5.362874, 0.0, 4.238172], [4.103386, 0.0, 9.914262], [11.422328, 1.5195, 4.25242], [10.170472, 1.5195, 9.966097], [9.326272, 0.0, 5.14044], [8.086021, 0.0, 10.843622], [2.916772, 1.5195, 5.178685], [13.855677, 1.5195, 10.877372], [7.680744, 0.0, 1.847161], [6.441555, 0.0, 7.613108], [5.089366, 0.0, 13.254402], [1.411582, 1.5195, 1.74955], [12.404616, 1.5195, 7.374185], [11.219747, 1.5195, 13.094864], [3.283381, 0.0, 3.80998], [1.995902, 0.0, 9.509002], [9.586122, 1.5195, 3.996449], [8.348613, 1.5195, 9.708028], [10.947744, 0.0, 1.202713], [9.694738, 0.0, 6.893716], [8.453069, 0.0, 12.587661], [4.665188, 1.5195, 1.084641], [3.417325, 1.5195, 6.831933], [14.346111, 1.5195, 12.5452], [12.295026, 0.0, 4.501493], [11.049203, 0.0, 10.204813], [6.309859, 1.5195, 4.591696], [5.047311, 1.5195, 10.277683], [10.213907, 0.0, 17.62783], [8.748056, 0.0, 23.101584], [4.036281, 1.5195, 17.629426], [14.875056, 1.5195, 23.101584], [14.167281, 0.0, 18.428614], [12.7347, 0.0, 23.921842], [8.040281, 1.5195, 18.428614], [6.603669, 1.5195, 23.89431], [5.600267, 0.0, 19.370244], [16.423668, 0.0, 24.871458], [11.727267, 1.5195, 19.370244], [10.282065, 1.5195, 24.844587], [11.127498, 0.0, 14.511404], [9.742516, 0.0, 20.08741], [8.294861, 0.0, 25.567618], [5.041879, 1.5195, 14.771784], [15.869516, 1.5195, 20.08741], [14.451567, 1.5195, 25.569411], [14.816484, 0.0, 15.478487], [13.429501, 0.0, 21.02904], [11.959894, 0.0, 26.505855], [8.808766, 1.5195, 15.581157], [7.302501, 1.5195, 21.02904], [5.874138, 1.5195, 26.493739], [6.66326, 0.0, 16.356638], [5.155443, 0.0, 21.835392], [16.033492, 0.0, 27.412811], [12.697798, 1.5195, 16.30483], [11.282443, 1.5195, 21.835392], [9.826659, 1.5195, 27.319663], [3.771571, 0.0, 18.719768], [14.615359, 0.0, 24.204087], [9.898571, 1.5195, 18.719768], [8.452316, 1.5195, 24.195301], [12.93199, 0.0, 15.163482], [11.571211, 0.0, 20.737886], [10.106407, 0.0, 26.210789], [6.986364, 1.5195, 15.272461], [5.444211, 1.5195, 20.737886], [16.267756, 1.5195, 26.289114], [7.031372, 0.0, 18.141776], [5.583651, 0.0, 23.616313], [13.131785, 1.5195, 18.107584], [11.710651, 1.5195, 23.616313], [9.8012, 0.0, 15.839406], [8.319847, 0.0, 21.320663], [6.870285, 0.0, 26.806431], [3.537222, 1.5195, 15.885265], [14.446847, 1.5195, 21.320663], [12.988337, 1.5195, 26.725915]]}}, "run_times": ["r²SCAN relaxation of a strained layer in the DFT code (20 atoms): 17 s on 16 vCPUs (AMD EPYC).", "r²SCAN bands and permittivity of a strained layer in the DFT code (20 atoms): 202 s on 16 vCPUs (AMD EPYC).", "r²SCAN, HSE06, dielectric-dependent hybrid and spin–orbit levels of a strained layer in the DFT code (20 atoms): 48 s on 16 vCPUs (AMD EPYC).", "r²SCAN relaxation of a strained layer in the DFT code (20 atoms): 49 s on 16 vCPUs (Intel Xeon).", "r²SCAN bands and permittivity of a strained layer in the DFT code (20 atoms): 275 s on 16 vCPUs (Intel Xeon).", "r²SCAN, HSE06, dielectric-dependent hybrid and spin–orbit levels of a strained layer in the DFT code (20 atoms): 227 s on 16 vCPUs (Intel Xeon).", "r²SCAN relaxation of the superlattice (100 atoms): 63 s on 16 vCPUs (AMD EPYC)."]}